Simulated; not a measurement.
{"formula": "Y3FeSn3", "space_group": "C2/m", "property": "orbital make-up of the electronic states", "method": {"name": "r²SCAN, with Löwdin's projections of the states", "program": "our DFT code", "known_error": "In our tests on 61 crystals, our DFT code and VASP agreed within 0.05 eV on a centre and 1 point on a share nine times in ten, but another choice of orbitals often changes a share by 10 to 60% of itself, and typically moves a centre by 0.1 eV, or by 0.3 for an early metal's d and 0.7 for a metal's p."}, "notes": ["Our DFT code projects the states on free atoms' orbitals, made orthogonal by Löwdin's method, and our own script averages over energy, so counts and shares are approximate.", "A shell's centre is the mean energy of the middle 80% of its filled states, over all its element's atoms, and its marks are the means around their 10% and 90% points. Its count includes its share of the bonds, so a formally empty shell has one too.", "Energies are from the Fermi level, and states are counted down to −12 eV, or −17 for Y 4d, Sn 5s and Sn 5p. A shell may have gaps between its marks, so its centre is a mean and needn't be a level. Weight in a distant band can pull a mark far out, and the centre too.", "Densities of states are of both spins, and are converged to about 5%, except beside narrow peaks and in dips. Those at the Fermi level are averaged over about 0.1 eV, so beside a steep edge they take in its tail.", "The rest of the states lies in shells that aren't named, such as most elements' outer s, or in no orbital, as between the atoms. Most metals' empty p shells aren't projected on, so their neighbours' counts and shares take in part of that weight.", "The d shell of Y is wide enough to take in part of the neighbours' states, so its weight in the filled states and at the Fermi level can be too high.", "These states are calculated without spin–orbit coupling, which would split Sn 5p.", "The remaining notes are on the crystal's structure and ground state.", "r²SCAN puts the magnetic metals Cr, Fe and Co too low in energy beside many of their compounds, so one that has been made can seem unstable, most of all where that element is among its competing phases.", "r²SCAN can give a metal moments that are too large, or that the real one lacks, and can choose the wrong order."], "caution": "The crystal's structure or ground state is in some doubt; see the notes after the results.", "values": {"filled_shells": {"Y 4d": {"electrons_per_atom": 2.1, "centre_eV": -1.86, "lower_mark_eV": -6.2, "upper_mark_eV": -0.2}, "Fe 3d": {"electrons_per_atom": 6.7, "centre_eV": -2.56, "lower_mark_eV": -3.9, "upper_mark_eV": -0.6}, "Sn 5s": {"electrons_per_atom": 1.4, "centre_eV": -7.73, "lower_mark_eV": -9.2, "upper_mark_eV": -4.6}, "Sn 5p": {"electrons_per_atom": 3.1, "centre_eV": -2.5, "lower_mark_eV": -5.0, "upper_mark_eV": -0.9}}, "states_at_the_fermi_level_per_eV_per_atom": 0.45, "mean_states_per_eV_per_atom_in_ranges_from_the_fermi_level": {"−1.5 to 0 eV": 0.69, "−0.3 to 0 eV": 0.71, "0 to 0.3 eV": 0.46, "0 to 1.5 eV": 0.59}, "shares_at_the_fermi_level_percent": {"Y 4d": 55, "Fe 3d": 21, "Sn 5p": 17, "Sn 5s": 1, "the rest": 6}, "states_at_the_fermi_level_per_eV_per_atom_of_its_element": {"Y 4d": 0.57, "Fe 3d": 0.67, "Sn 5s": 0.01, "Sn 5p": 0.17}}, "structure": {"cell": {"a": 11.286, "b": 4.489, "c": 14.824, "beta": 110.08}, "sites": [["Y", "4i", 0.0294, 0, 0.3825], ["Y", "4i", 0.0931, 0, 0.919], ["Y", "4i", 0.2441, 0, 0.2286], ["Fe", "4i", 0.263, 0, 0.596], ["Sn", "4i", 0.3568, 0, 0.4518], ["Sn", "4i", 0.367, 0, 0.9253], ["Sn", "4i", 0.4636, 0, 0.7602]], "relaxed_in": "r²SCAN", "starting_structure": "a guess, made by putting other elements into a known structure and scaling its cell"}, "ground_state": {"method": "r²SCAN", "program": "our DFT code", "energy_above_hull_meV_per_atom": 83, "magnetic_order": "antiferromagnetic"}, "notes_on_the_results": {"notes": ["Within 1.5 eV of the Fermi level the density of states, per eV and atom and averaged over about 0.1 eV, is highest (0.96) at the lower end of that range. Within 1.5 eV of the Fermi level it is lowest (0.39) at +0.10 eV.", "The remaining notes are on the crystal's structure and ground state.", "A non-collinear magnetic order, of which none was calculated, is likely to be lower.", "In its magnetic order, a distortion shifts atoms by up to 0.04 Å, which is averaged out in the structure that is given."]}, "run_times": {"this_property": ["Our DFT code, r²SCAN single point with density of states (28 atoms, 90 k-points, 480-point k-mesh for the density of states, spin-polarised): 10 min on 16 vCPUs (AMD EPYC)."]}}